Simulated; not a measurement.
{"formula": "Ca4AsBr5", "space_group": "C2/m", "property": "band gap", "method": {"name": "HSE06, without phonons or spin–orbit coupling, but for the values that name the coupling", "program": "dft", "known_error": "In our tests on 150 semiconductors to which it gave 1 to 4 eV, HSE06 missed the measured gap by 0.3 eV on average, and was up to about 1 eV too narrow in ionic ones."}, "notes": ["Coordinates of k are in the reciprocal axes of the conventional cell."], "structure": {"cell": {"a": 18.193, "b": 4.222, "c": 8.247, "beta": 105.53}, "sites": [["Ca", "4i", 0.1636, 0, 0.1048], ["Ca", "4i", 0.497, 0, 0.7597], ["As", "2a", 0, 0, 0], ["Br", "2c", 0, 0, 0.5], ["Br", "4i", 0.3311, 0, 0.1484], ["Br", "4i", 0.3301, 0, 0.655]], "relaxed_in": "r²SCAN+rVV10", "starting_structure": "a calculated one from the Alexandria database"}, "values": {"band_gap_eV": 2.66, "gap_type": "indirect", "valence_top_at": "Γ", "conduction_bottom_at": "zone-boundary point k = (1, 0, 0)", "least_direct_gap_eV": 2.69, "least_direct_gap_at": "zone-boundary point k = (1, 0, 0)", "band_gap_with_spin_orbit_eV": 2.65}, "ground_state": {"method": "r²SCAN+rVV10", "program": "dft", "energy_above_hull_meV_per_atom": 2, "band_gap_eV": 2.15, "magnetic_order": "none"}, "notes_on_the_results": {"notes": ["The gap with spin–orbit coupling is HSE06's, less the 0.01 eV that the coupling takes from the gap in r²SCAN on this structure."]}, "run_times": {"this_property": ["HSE06 single point with band energies (10 atoms, 36 k-points, bands at 4 k-points): 15 s on 16 vCPUs (AMD EPYC).", "r²SCAN single point, 2 runs (10 atoms): 10 s (135 k-points) and 12 s (36 k-points) on 4 vCPUs.", "r²SCAN single point with band energies (10 atoms, 36 k-points, bands at 86 k-points): 10 s on 16 vCPUs (Intel Xeon).", "r²SCAN single point with band energies (10 atoms, 36 k-points, bands at 25 k-points): 13 s on 4 vCPUs (Intel Xeon).", "r²SCAN+SOC single point with band energies (10 atoms, 36 k-points, with a search for the band edges over many further k-points): 18 s on 16 vCPUs (Intel Xeon).", "Together these used 14 vCPU-minutes.", "Of these, the runs added for a study of the band edges with spin–orbit coupling (methods run: r²SCAN, r²SCAN+SOC) used 9.8 vCPU-minutes.", "A calculation may also rest on runs that weren't added for it."]}}